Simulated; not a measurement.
{"formula": "La2Au2Sb", "space_group": "P4/mbm", "property": "relaxed structure and formation energy", "method": {"name": "r²SCAN+rVV10", "program": "our DFT code"}, "notes": ["A learned potential took the relaxation's first steps, and DFT finished it. No distortion of lower symmetry was looked for, except any that an order of spins or orbitals brings, so the crystal may be unstable against one.", "The values with spin–orbit coupling rest on a further run, with no atom moved. All the others leave it out. In our tests on six compounds, our DFT code and VASP differed by 0.01 eV per atom on average in the coupling's effect on the formation energy.", "The hull is built from a list of measured and predicted phases of these elements, in the same method. Most of those were relaxed by a learned potential and then loosely by DFT, which in a few left the potential's cell as it was.", "In our tests the cohesive energies of 22 transition metals missed by 0.4 eV per atom on average, and a compound carries its elements' errors in proportion.", "The states at the Fermi level are averaged over about 0.1 eV.", "The formation energy is relative to double hcp La, fcc Au and rhombohedral Sb.", "Our list of phases has no other structure of this formula, so none was compared."], "structure": {"cell": {"a": 7.947, "c": 4.184}, "sites": [["La", "4g", 0.1762, 0.6762, 0], ["Au", "4h", 0.3762, 0.8762, 0.5], ["Sb", "2b", 0, 0, 0.5]], "relaxed_in": "r²SCAN+rVV10", "before_relaxation": {"source": "a calculated one from the Alexandria database", "space_group": "P4/mbm", "cell": {"a": 8.014, "c": 4.224}, "sites": [["La", "4g", 0.1757, 0.6757, 0], ["Au", "4h", 0.3755, 0.8755, 0.5], ["Sb", "2b", 0, 0, 0.5]]}}, "values": {"formation_energy_eV_per_atom": -0.992, "energy_above_hull_meV_per_atom": 129, "cohesive_energy_eV_per_atom": 4.77, "band_gap_eV": 0.0, "states_at_fermi_level_per_eV_per_atom": 0.44, "unenhanced_sommerfeld_coefficient_mJ_per_K2_per_mol_of_atoms": 1.04, "density_g_per_cm3": 9.97, "volume_Å3_per_atom": 26.42, "magnetic_order": "none", "formation_energy_with_spin_orbit_eV_per_atom": -1.007, "band_gap_with_spin_orbit_eV": 0.0, "states_at_fermi_level_with_spin_orbit_per_eV_per_atom": 0.47, "dimensions_of_bonding": 3, "is_polar": false, "nearest_neighbours_Å": {"Au–Au": 2.78, "La–Au": 3.07, "Au–Sb": 3.15}, "neighbours": {"La": "6 Au (2 at 3.07 and 4 at 3.20 Å), 4 Sb at 3.60 Å and 1 La at 3.96 Å", "Au": "1 Au at 2.78 Å, 6 La (2 at 3.07 and 4 at 3.20 Å) and 2 Sb at 3.15 Å", "Sb": "4 Au at 3.15 Å and 8 La at 3.60 Å [distorted cuboctahedron]"}, "lowest_mixture_of_other_formulas": [{"formula": "LaAu2", "space_group": "Imma", "share_of_atoms": 0.6, "formation_energy_eV_per_atom": -0.856, "structure_is_from": "the Materials Project"}, {"formula": "LaSb", "space_group": "Fm-3m", "share_of_atoms": 0.4, "formation_energy_eV_per_atom": -1.52, "structure_is_from": "the Materials Project"}], "energy_above_that_mixture_meV_per_atom": 129}, "notes_on_the_results": {"notes": ["No lower state came from starting with parallel or opposed spins."], "on_the_method": {"known_error": "On compounds with a large volume per atom in our tests, it missed measured formation enthalpies by 0.06 eV per atom and volumes by 1.7% on average. Its competing phases and elements may have used any of our builds. Put on one zero, their energies agreed within 0.13 meV per atom in nine of ten, but about one magnetic run in fifty ended in another state."}}, "run_times": {"relaxation_and_ground_state": ["The learned potential PET-MAD, first guess at the structure, which DFT may not use (10 atoms): 25 s on 4 vCPUs (AMD EPYC).", "Our DFT code, r²SCAN+rVV10 single point, 7 runs (10 atoms): from 16 s (160 k-points, light settings) to 33 s (350 k-points) on 4 vCPUs (Intel Xeon), summing to 3.0 min.", "Our DFT code, r²SCAN+rVV10 single point, 5 runs (spin-polarised, light settings): from 6 s (10 atoms, 160 k-points) to 39 s (20 atoms, 96 k-points) on 16 vCPUs, summing to 1.8 min.", "Our DFT code, r²SCAN+rVV10 relaxation (10 atoms, 160 k-points, 4 steps): 14 s on 16 vCPUs (Intel Xeon).", "Our DFT code, r²SCAN+rVV10 single point with band energies (10 atoms, 160 k-points, bands at 108 k-points): 23 s on 16 vCPUs (Intel Xeon).", "Our DFT code, r²SCAN+rVV10 single point with density of states (10 atoms, 64 k-points, 512-point k-mesh for the density of states): 7 s on 16 vCPUs (AMD EPYC).", "Our DFT code, r²SCAN+rVV10+SOC single point with density of states (10 atoms, 64 k-points, 512-point k-mesh for the density of states): 17 s on 16 vCPUs (AMD EPYC).", "Together these used 59 vCPU-minutes."]}}